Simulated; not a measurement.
{"formula": "Re3B", "space_group": "Cmcm", "property": "relaxed structure and ground state", "method": {"name": "optB86b-vdW", "program": "VASP 6.6.1", "in_general": "The crystal is relaxed with density functional theory in VASP, a plane-wave PAW code, using optB86b-vdW, a nonlocal van der Waals functional, with spin. DFT starts from a learned potential's guess (PET-MAD or PET-OMat) where that lies near the starting structure, and from the starting structure too where the guess goes far. A few collinear magnetic orders are tried wherever a moment survives, and the relaxation keeps the starting symmetry unless such an order lowers it. All this is at 0 K, for perfectly ordered crystals, without zero-point energy, spin–orbit coupling or a Hubbard U. VASP gives the energies, forces and stresses, and our own optimiser moves the atoms and the cell, with the stress corrected for the finite cutoff.", "caveats": ["This is the usual orthorhombic Re₃B. A monoclinic form has been made under high pressure, of which we have no coordinates."]}, "structure": {"cell": {"a": 2.896, "b": 9.378, "c": 7.308}, "sites": [["Re", "4c", 0, 0.0752, 0.25], ["Re", "8f", 0, 0.3671, 0.0649], ["B", "4c", 0, 0.7544, 0.25]], "relaxed_in": "optB86b-vdW", "starting_structure": "a measured one from the Crystallography Open Database", "before_relaxation": {"space_group": "Cmcm", "cell": {"a": 2.89, "b": 9.313, "c": 7.258}, "sites": [["Re", "4c", 0, 0.0738, 0.25], ["Re", "8f", 0, 0.3655, 0.062], ["B", "4c", 0, 0.756, 0.25]]}}, "values": {"volume_Å3_per_atom": 12.4, "density_g_per_cm3": 19.06, "formation_energy_eV_per_atom": -0.2, "band_gap_eV": 0.0, "magnetic_order": "none"}, "measured": ["Measured at an unlisted temperature: a = 2.890 Å, b = 9.313 Å and c = 7.258 Å (Acta Chemica Scandinavica, 1960; COD 1511311). The relaxed volume is 1.6% larger. In the measured cell, the relaxed fractional coordinates put every atom within 0.03 Å of its measured place."], "notes_on_the_results": {"notes": ["Relaxed Re₃B: space group Cmcm, 8 atoms in the primitive cell, 12.40 Å³ per atom, 19.06 g/cm³", "Neighbours: Re1 has 2 B at 2.22 Å (81° apart) and 12 Re at 2.77 to 3.05 Å. Re2 has 3 B (2 at 2.25 and 1 at 2.57 Å, the nearest two 80° apart) and 11 Re at 2.67 to 3.05 Å. B has 8 Re (2 at 2.22, 4 at 2.25 and 2 at 2.57 Å).", "Formation energy: −0.200 eV per atom, from hcp Re (space group P6_3/mmc) and α-rhombohedral B (space group R-3m).", "Magnetism: no moments. No lower state came from starting with parallel spins.", "Band gap (optB86b-vdW): none, so it is a metal. The density of states at the Fermi level, averaged over about 0.1 eV, is 0.56 per eV per atom."]}, "run_times": {"this_calculation": ["VASP, optB86b-vdW single point, 4 runs (8 atoms): from 38 s (288 k-points, light settings) to 97 s (450 k-points) on 16 vCPUs (AMD EPYC), summing to 4.2 min.", "The learned potential PET-OMat, finite-difference Hessian to precondition DFT's relaxation (8 atoms): 8 s on 4 vCPUs (AMD EPYC).", "VASP, optB86b-vdW relaxation (8 atoms, 192 k-points, 4 steps): 3.2 min on 16 vCPUs (AMD EPYC).", "VASP, optB86b-vdW single point with band energies (8 atoms, 432 k-points, bands at 209 k-points): 4.4 min on 16 vCPUs (AMD EPYC).", "Together these used 3.2 vCPU-hours."]}}